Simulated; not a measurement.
{"formula": "BaPdSi", "space_group": "P2_1/c", "property": "orbital make-up of the electronic states", "method": {"name": "r²SCAN, with Löwdin's projections of the states", "program": "our DFT code", "known_error": "In our tests on 61 crystals, our DFT code and VASP agreed within 0.05 eV on a centre and 1 point on a share nine times in ten, but another choice of orbitals often changes a share by 10 to 60% of itself, and typically moves a centre by 0.1 eV, or by 0.3 for an early metal's d and 0.7 for a metal's p."}, "notes": ["Our DFT code projects the states on free atoms' orbitals, made orthogonal by Löwdin's method, and our own script averages over energy, so counts and shares are approximate.", "A shell's centre is the mean energy of the middle 80% of its filled states, over all its element's atoms, and its marks are the means around their 10% and 90% points. Its count includes its share of the bonds, so a formally empty shell has one too.", "Energies are from the Fermi level, and states are counted down to −12 eV, or −17 for Ba 5p and Si 3p. A shell may have gaps between its marks, so its centre is a mean and needn't be a level. Weight in a distant band can pull a mark far out, and the centre too.", "Densities of states are of both spins, and are converged to about 5%, except beside narrow peaks and in dips. Those at the Fermi level are averaged over about 0.1 eV, so beside a steep edge they take in its tail.", "The rest of the states lies in shells that aren't named, such as most elements' outer s, or in no orbital, as between the atoms. Most metals' empty p shells aren't projected on, so their neighbours' counts and shares take in part of that weight.", "The empty d shell of Ba is projected on for the shares, and not for the counts.", "The d shell of Ba is wide enough to take in part of the neighbours' states, so its weight at the Fermi level can be too high.", "These states are calculated without spin–orbit coupling, which would split Ba 5p."], "values": {"filled_shells": {"Ba 5p": {"electrons_per_atom": 6.0, "centre_eV": -13.8, "lower_mark_eV": -14.1, "upper_mark_eV": -13.4}, "Pd 4d": {"electrons_per_atom": 9.4, "centre_eV": -3.6, "lower_mark_eV": -5.1, "upper_mark_eV": -2.5}, "Si 3p": {"electrons_per_atom": 3.4, "centre_eV": -2.23, "lower_mark_eV": -4.8, "upper_mark_eV": -0.4}}, "states_at_the_fermi_level_per_eV_per_atom": 0.37, "mean_states_per_eV_per_atom_in_ranges_from_the_fermi_level": {"−1.5 to 0 eV": 0.54, "−0.3 to 0 eV": 0.43, "0 to 0.3 eV": 0.3, "0 to 1.5 eV": 0.47}, "shares_at_the_fermi_level_percent": {"Si 3p": 43, "Ba 5d": 31, "Pd 4d": 15, "the rest": 11}, "states_at_the_fermi_level_per_eV_per_atom_of_its_element": {"Ba 5d": 0.35, "Pd 4d": 0.17, "Si 3p": 0.48}}, "structure": {"cell": {"a": 6.679, "b": 6.698, "c": 7.91, "beta": 118.8}, "sites": [["Ba", "4e", 0.1862, 0.1348, 0.3809], ["Pd", "4e", 0.3995, 0.6076, 0.3235], ["Si", "4e", 0.3094, 0.6464, 0.5827]], "relaxed_in": "r²SCAN", "starting_structure": "a guess, made by putting other elements into a known structure and scaling its cell"}, "ground_state": {"method": "r²SCAN", "program": "our DFT code", "energy_above_hull_meV_per_atom": 43, "magnetic_order": "none"}, "notes_on_the_results": {"notes": ["Within 1.5 eV of the Fermi level the density of states, per eV and atom and averaged over about 0.1 eV, is highest (0.71) at −1.00 eV. It stays above half of that from −1.83 to +0.03 eV, which reaches beyond those 1.5 eV. Within 1.5 eV of the Fermi level it is lowest (0.29) at +0.25 eV.", "The remaining notes are on the crystal's structure and ground state.", "The crystal lies 43 meV per atom above another structure of this formula, one from the Materials Project in space group P2_13."]}, "run_times": {"this_property": ["Our DFT code, r²SCAN single point with density of states, 2 runs (12 atoms, 180 k-points, 1,100-point k-mesh for the density of states): 51 to 52 s each on 16 vCPUs (AMD EPYC).", "Of these, the runs added for the analysis of the shells (methods run: r²SCAN) used 14 vCPU-minutes.", "Of these, the runs added for the analysis of the Fermi level (methods run: r²SCAN) used 14 vCPU-minutes.", "A calculation may also rest on runs that weren't added for it."]}}